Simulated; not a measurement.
{"formula": "Mn2Pd5Au", "space_group": "Pbam", "property": "Mössbauer parameters", "of": {"nucleus": "197Au"}, "method": {"name": "r²SCAN", "program": "dft", "known_error": "Those of linear gold(I) were 11 to 38% too small, and those of square-planar gold(III) up to 1.9 mm/s off, most of all where the measured one is near zero. These runs use the DFT code's usual PAW data, as the ground state did."}, "notes": ["The hyperfine field rests on the calculated magnetic order, leaves out its orbital and dipolar parts, which can be as large, and isn't given as a value. It has hardly been tested at this nucleus, and may be several times off.", "Spin–orbit coupling is left out, which can move the gradients at and beside Au. In our tests it moved some heavy elements' by next to nothing, and Bi's in Bi₂Se₃ by over half.", "The gradients are those of the magnetic state, whose order, uneven filling of the orbitals or slight distortion can give a site a gradient or an asymmetry that the structure's symmetry forbids.", "The remaining notes are on the crystal's structure and ground state.", "r²SCAN can give a metal moments that are too large, or that the real one lacks, and can choose the wrong order."], "values": {"sites": {"Au": {"isomer_shift_mm_per_s": null, "quadrupole_splitting_mm_per_s": -0.88, "Vzz_1e21_V_per_m2": -8.2, "asymmetry": 0.2, "Vzz_axis": "at 43° to its shortest bond (to Pd)", "contact_hyperfine_field_T": null}}}, "structure": {"cell": {"a": 5.546, "b": 11.101, "c": 3.94}, "sites": [["Mn", "4g", 0.2413, 0.1281, 0], ["Pd", "2b", 0, 0, 0.5], ["Pd", "4g", 0.2513, 0.8743, 0], ["Pd", "4h", 0.005, 0.7503, 0.5], ["Au", "2d", 0, 0.5, 0.5]], "relaxed_in": "r²SCAN", "starting_structure": "a calculated one from the Open Quantum Materials Database"}, "ground_state": {"method": "r²SCAN", "program": "dft", "energy_above_hull_meV_per_atom": 5, "magnetic_order": "ferromagnetic"}, "notes_on_the_results": {"notes": ["The parameters are for atoms at rest. Velocities are for the γ ray of 77.3 keV. The splitting has the sign of eQVzz, for the ground level's tabulated quadrupole moment Q of +547 mb (Stone, IAEA, INDC(NDS)-0833, 2021).", "At Au the isomer shift comes out as +2.26 mm/s.", "At Au the calculation gives a contact hyperfine field of −113.4 T, counted as positive along the crystal's net spin moment.", "By Löwdin's projections in the DFT code, Au's d orbitals hold 9.70 electrons, and dxy + dx²−y² − (dxz + dyz)/2 − dz² is 0.00, with z along the axis of Vzz. These counts move charge from anions to cations, so they compare only between sites with like neighbours, and to about 0.03 electron. A positive imbalance makes Vzz more positive, but uneven p orbitals, which aren't counted, often outweigh it.", "The isomer shift is against a source in Pt, from the density at the nucleus by a straight line that is fitted to the measured shifts of 12 sites. It misses those by nearly a fifth of their range, so the shift isn't given as a value."]}, "run_times": {"this_property": ["r²SCAN single point with electric field gradients (16 atoms, 704 k-points, spin-polarised): 91 s on 16 vCPUs (Intel Xeon).", "r²SCAN single point with electric field gradients on a coarser k-mesh as a check (16 atoms, 378 k-points, spin-polarised): 50 s on 16 vCPUs (Intel Xeon).", "r²SCAN single point (16 atoms, 448 k-points, spin-polarised): 63 s on 16 vCPUs (AMD EPYC).", "Together these used 54 vCPU-minutes."]}}